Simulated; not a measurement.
{"material": "amorphous Ti₅₀Nb₃₀Ge₂₀ oxide", "family": "optical oxide films and glasses", "design": {"base": "Ti", "second": "Nb", "second_percent": 30, "third": "Ge", "third_percent": 20, "fourth": null, "fourth_percent": 0}, "nominal_atomic_percent": {"Ge": 6.35, "Nb": 9.52, "O": 68.25, "Ti": 15.87}, "method": "One cell of this glass, which learned potentials quenched from the melt and DFT then relaxed. One cell's values scatter about the glass's. Springs kept the hot anions from pairing. So fast a quench leaves more disorder than a real glass has, and the composition may really crystallise or unmix. VASP then calculated the cells in r²SCAN+rVV10 at one k-point, without spin. A cell counts as relaxed if no force is over 0.15 eV/Å. A learned potential proposes how the ions follow a strain or a field, and directions in which it slides are pinned. That can leave one cell's modulus a fifth too high. The moduli are Voigt's averages, an upper bound. Neighbours are counted within 1.32 times the cation's usual distance to its three nearest anions, and their means are over the cations. The mean bond length averages each kind of bond's median. The formation energy is from the elements' crystals and molecules, whose runs had their own cutoff and k-meshes, with no correction. The electrons' responses are plain r²SCAN's. The spectrum is of independent electrons on a finer mesh, with the empty bands raised by HSE06's shift. Tauc's line is fitted where α is 30,000 to 200,000 per cm, and no gap is given where it ends well below the cells' lowest transitions. The index is at 633 nm, from ε∞ in a finite field, with that spectrum's dispersion.", "check_against_measurements": {"summary": "Against measurements on dense films and bulk glasses of oxides and oxynitrides, this method's mean error, and its root-mean-square error in a change, were: density 1% low and 5% (45 cases); Young's modulus 18% low and 21% (29 cases); index 1% high and 3% (34 cases); dielectric constant κ 3% low and 37% (76 cases); Tauc gap 13% low and 23% (31 cases, and 1 with no value). Over amorphous materials of all sorts, they were 1% high and 2% for 50 bond lengths, and 1% high and 13% for 53 coordination numbers. No formation energy or thermal conductivity was compared.", "properties": {"density": {"bar": "met", "least_change_taken_as_resolved": "12%"}, "Young's modulus": {"bar": "missed, with an error in a change of 21% (23% among films), against a bar of 11% and 64% for predicting no change", "least_change_taken_as_resolved": "26%"}, "refractive index": {"bar": "missed, with an error in a change of 4.1% among films, against a bar of 3.5% and 19% for predicting no change", "least_change_taken_as_resolved": "7%"}, "dielectric constant κ": {"bar": "missed, with an error in a change of 37% (45% among films), against a bar of 15% and 90% for predicting no change", "least_change_taken_as_resolved": "57%"}, "Tauc gap": {"bar": "missed, with an error in a change of 23%, against a bar of 9% and 39% for predicting no change", "least_change_taken_as_resolved": "26%"}, "mean bond length": {"bar": "missed, with an error in a change of 2.7% among films, against a bar of 2% and 22% for predicting no change", "least_change_taken_as_resolved": "4%"}, "mean coordination number": {"bar": "missed, with an error in a change of 13% (15% among films), against a bar of 10% and 69% for predicting no change", "least_change_taken_as_resolved": "17%"}}}, "atoms_in_the_cell": {"Ge": 6, "Nb": 10, "O": 69, "Ti": 16}, "density_g_per_cm3": 3.877, "youngs_modulus_gpa": 59.883, "mean_coordination": 4.969, "mean_bond_length_angstrom": 1.874, "formation_energy_ev_per_atom": -2.837, "static_dielectric_constant": 19.676, "refractive_index": 2.119, "tauc_gap_ev": 4.258, "bulk_modulus_gpa": 33.227, "shear_modulus_gpa": 24.959, "electronic_dielectric_constant": 4.269, "hse06_gap_between_levels_at_gamma_ev": 4.28, "failures": [], "structure_from_the_learned_potential": {"cubic_cell_side_angstrom": 11.095, "positions_angstrom": {"Ge": [[9.041, 0.771, 10.57], [1.152, 3.075, 7.979], [4.544, 4.423, 8.484], [5.647, 5.601, 0.035], [9.761, 6.994, 11.078], [2.631, 3.574, 0.047]], "Nb": [[1.81, 10.955, 2.21], [7.208, 8.735, 10.09], [9.468, 7.387, 3.453], [5.97, 8.278, 3.948], [1.472, 7.41, 3.8], [3.142, 9.178, 6.106], [1.708, 6.484, 7.625], [7.089, 1.641, 4.745], [3.688, 9.893, 10.726], [2.138, 6.574, 0.318]], "O": [[5.771, 6.653, 3.148], [3.942, 5.835, 0.297], [9.367, 5.354, 10.645], [8.919, 0.474, 1.205], [7.306, 10.831, 6.21], [7.464, 2.659, 6.243], [9.563, 7.07, 5.387], [4.244, 8.86, 7.531], [0.984, 3.874, 4.027], [2.554, 10.938, 5.819], [9.645, 9.195, 7.255], [2.24, 6.801, 2.276], [6.281, 1.128, 1.323], [1.503, 4.772, 0.574], [7.042, 9.089, 8.128], [3.132, 8.286, 0.18], [4.499, 2.812, 7.751], [3.919, 5.023, 4.8], [2.771, 10.663, 9.267], [1.879, 1.953, 0.164], [7.818, 8.405, 3.856], [2.143, 6.64, 9.377], [8.7, 2.467, 10.403], [5.8, 7.508, 5.781], [9.448, 4.189, 5.384], [9.223, 7.507, 1.561], [1.48, 10.458, 0.365], [7.547, 9.392, 0.684], [8.118, 6.295, 7.452], [10.966, 6.427, 7.878], [6.399, 7.099, 10.552], [4.957, 9.731, 5.184], [11.004, 6.082, 3.305], [10.972, 8.515, 3.675], [1.73, 4.491, 7.135], [7.851, 0.274, 3.425], [8.112, 10.739, 9.601], [3.176, 7.926, 4.691], [2.016, 1.634, 8.468], [5.268, 1.324, 4.757], [10.672, 0.531, 9.957], [0.195, 3.488, 9.38], [9.3, 1.001, 7.597], [6.518, 4.887, 1.342], [2.066, 9.413, 3.021], [8.628, 5.477, 3.169], [5.003, 0.212, 7.511], [1.691, 8.27, 6.972], [2.847, 2.632, 5.611], [4.642, 1.334, 10.163], [3.004, 3.933, 9.466], [6.775, 5.177, 5.053], [0.209, 2.471, 6.653], [5.404, 9.648, 10.205], [8.996, 7.969, 9.836], [9.312, 1.539, 4.787], [0.38, 7.262, 0.135], [8.974, 3.807, 7.896], [0.108, 0.412, 2.786], [4.003, 3.235, 1.102], [3.769, 11.019, 1.205], [3.867, 5.804, 7.489], [5.701, 4.468, 9.809], [1.521, 6.198, 5.367], [6.015, 4.77, 7.287], [7.025, 3.055, 3.523], [9.877, 2.965, 2.593], [5.722, 9.652, 2.616], [2.821, 1.185, 3.177]], "Ti": [[10.313, 4.342, 3.78], [3.437, 1.175, 4.871], [7.057, 10.689, 1.906], [9.537, 7.361, 7.128], [8.49, 10.507, 7.635], [5.802, 9.812, 6.873], [4.635, 1.557, 0.839], [1.317, 0.65, 10.099], [9.54, 2.39, 6.433], [3.966, 1.287, 8.465], [6.923, 4.93, 3.126], [7.754, 4.716, 6.631], [9.596, 1.233, 2.903], [9.526, 3.863, 9.617], [2.245, 4.363, 5.207], [5.15, 5.802, 5.914]]}}, "structure_relaxed_by_dft": {"cubic_cell_side_angstrom": 11.148, "positions_angstrom": {"Ge": [[9.093, 0.776, 10.625], [1.156, 3.093, 8.018], [4.58, 4.447, 8.51], [5.674, 5.642, 0.039], [9.812, 7.02, 11.115], [2.661, 3.597, 0.021]], "Nb": [[1.821, 11.019, 2.235], [7.24, 8.785, 10.156], [9.504, 7.397, 3.457], [6.001, 8.298, 3.978], [1.486, 7.441, 3.796], [3.184, 9.218, 6.104], [1.711, 6.52, 7.631], [7.108, 1.641, 4.762], [3.697, 9.961, 10.798], [2.157, 6.614, 0.262]], "O": [[5.776, 6.661, 3.211], [3.968, 5.887, 0.299], [9.4, 5.384, 10.67], [8.969, 0.492, 1.214], [7.342, 10.871, 6.253], [7.504, 2.659, 6.258], [9.602, 7.11, 5.413], [4.272, 8.903, 7.548], [0.961, 3.881, 4.109], [2.604, 10.988, 5.854], [9.67, 9.239, 7.299], [2.212, 6.838, 2.267], [6.315, 1.111, 1.334], [1.538, 4.809, 0.552], [7.062, 9.15, 8.187], [3.119, 8.347, 0.193], [4.533, 2.815, 7.801], [3.942, 5.016, 4.819], [2.798, 10.724, 9.321], [1.879, 1.986, 0.126], [7.855, 8.424, 3.869], [2.166, 6.667, 9.397], [8.756, 2.476, 10.435], [5.833, 7.525, 5.803], [9.478, 4.213, 5.427], [9.284, 7.516, 1.564], [1.514, 10.541, 0.377], [7.586, 9.444, 0.698], [8.172, 6.319, 7.49], [11.021, 6.474, 7.897], [6.436, 7.145, 10.617], [5.003, 9.75, 5.213], [11.043, 6.091, 3.354], [11.016, 8.52, 3.688], [1.733, 4.514, 7.166], [7.892, 0.293, 3.443], [8.141, 10.801, 9.652], [3.193, 7.955, 4.689], [2.032, 1.652, 8.509], [5.285, 1.32, 4.792], [10.726, 0.53, 10.011], [0.185, 3.521, 9.412], [9.327, 1.01, 7.642], [6.551, 4.95, 1.365], [2.053, 9.465, 3.05], [8.66, 5.498, 3.206], [5.036, 0.205, 7.551], [1.728, 8.295, 6.962], [2.843, 2.645, 5.676], [4.657, 1.327, 10.205], [3.034, 3.964, 9.492], [6.818, 5.179, 5.086], [0.187, 2.489, 6.706], [5.416, 9.691, 10.29], [9.025, 8.021, 9.902], [9.354, 1.557, 4.811], [0.383, 7.287, 0.092], [9.008, 3.815, 7.926], [0.114, 0.44, 2.788], [4.024, 3.242, 1.095], [3.792, 11.107, 1.222], [3.889, 5.816, 7.494], [5.735, 4.52, 9.85], [1.548, 6.217, 5.388], [6.045, 4.788, 7.308], [7.048, 3.066, 3.544], [9.917, 2.984, 2.62], [5.765, 9.704, 2.661], [2.822, 1.187, 3.22]], "Ti": [[10.35, 4.355, 3.828], [3.443, 1.202, 4.915], [7.089, 10.73, 1.932], [9.577, 7.401, 7.146], [8.527, 10.564, 7.68], [5.838, 9.851, 6.924], [4.681, 1.569, 0.825], [1.33, 0.663, 10.141], [9.569, 2.387, 6.464], [3.99, 1.286, 8.496], [6.951, 4.941, 3.157], [7.809, 4.737, 6.672], [9.642, 1.253, 2.913], [9.569, 3.886, 9.652], [2.256, 4.388, 5.247], [5.177, 5.81, 5.921]]}}, "run_times": ["melt and quench on the learned potential PET-MAD-S 1.6 (with VASP's single points, to correct its pressure), 6 runs (97 to 104 atoms): 7,433 to 8,000 s each on 4 vCPUs (AMD EPYC).", "r²SCAN+rVV10 relaxation in VASP, 6 runs (97 to 104 atoms): 810 to 5,055 s each on 16 vCPUs (AMD EPYC).", "r²SCAN response to a field in VASP, 4 runs (97 to 104 atoms): 2,277 to 3,550 s each on 16 vCPUs (AMD EPYC).", "r²SCAN+rVV10 force constants in VASP, 4 runs (97 to 104 atoms): 1,702 to 2,609 s each on 16 vCPUs (AMD EPYC).", "r²SCAN+rVV10 elastic constants in VASP, 5 runs (97 to 104 atoms): 2,435 to 4,894 s each on 16 vCPUs (AMD EPYC, Intel Xeon).", "HSE06 levels in VASP, 4 runs (97 to 104 atoms): 321 to 539 s each on 16 vCPUs (AMD EPYC).", "r²SCAN optical spectrum in VASP, 4 runs (97 to 104 atoms): 926 to 1,414 s each on 16 vCPUs (AMD EPYC).", "r²SCAN+rVV10 elastic constants in VASP, with no result: 2,115 s on 16 vCPUs (AMD EPYC)."]}